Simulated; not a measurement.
{"formula": "HgCdO2", "space_group": "C2/m", "property": "point defect", "of": {"defect": "Cd on Hg's site"}, "method": {"name": "r²SCAN supercell at one k-point, searched from several starting structures in PBEsol, corrected for its size, and set against HSE06's band edges, with the energies of the states that are stable or nearly so from a larger supercell of 128 atoms", "program": "VASP 6.6.1, with our DFT code for the band edges and the permittivity, and pydefect 0.10.1 for the correction", "known_error": "This sort of defect wasn't checked systematically, but donors' levels deeper than 0.1 eV were 0.4 eV from measured ones on average, and anion vacancies' 0.6 eV; formation energies were 0.5 eV off for Schottky and Frenkel pairs, nearly all in halides, and a like calculation of neutral oxygen vacancies was 0.8 eV off; those tests had no larger supercell."}, "notes": ["Charges from +2 to −2 were calculated, in a supercell of 64 atoms whose images lie 10.5 Å apart. There, at one mean-value k-point, away from Γ, VASP relaxed 19 defect structures with PBEsol, and then, with r²SCAN, the best at each charge that the defect held. A relaxation stops, often at its first step in the second functional, once it is predicted to gain under 4 meV more in the first or 8 meV in the second, and that gain is counted. One that runs out of steps may have up to 50 meV left. The size correction (after Kumagai and Oba) uses a static permittivity of 7.7 to 10.9 by axis.", "An electron that might trap itself beside it wasn't sought. Only the nearest neighbours are listed, so longer bonds may be left out.", "The remaining notes are on the crystal's structure and ground state.", "The gap of an oxide of Zn, Cd, In or tetravalent Sn in r²SCAN is often half the real one."], "caution": "Some of these results are doubtful; see the notes after them.", "values": {"host_band_gap_eV": 1.93, "stable_charges": [0], "transition_levels": [], "formation_energy_with_fermi_level_at_valence_band_top_eV": {"0": 1.03}, "formation_energy_with_fermi_level_in_mid_gap_eV": 1.03, "growth_for_these_energies": {"chemical_potentials_from_elements_at_0_K_eV": {"Cd": -1.61, "Hg": 0.0}, "in_equilibrium_with": ["elemental Hg", "solid CdO from the Materials Project"]}}, "structure": {"cell": {"a": 6.036, "b": 3.473, "c": 6.241, "beta": 99.71}, "sites": [["Hg", "2a", 0, 0, 0], ["Cd", "2d", 0, 0.5, 0.5], ["O", "4i", 0.1336, 0, 0.3123]], "relaxed_in": "r²SCAN", "starting_structure": "a calculated one from the Materials Project"}, "ground_state": {"method": "r²SCAN", "program": "our DFT code", "energy_above_hull_meV_per_atom": 0, "magnetic_order": "none"}, "notes_on_the_results": {"notes": ["The perfect crystal gains by a distortion that a defect or a carrier set off in another calculation, so it is probably unstable at 0 K, and these numbers are for the undistorted form.", "Aligned by the mean electrostatic potential, HSE06's valence-band top lies 0.70 eV below r²SCAN's, and its conduction-band bottom 0.30 eV above r²SCAN's, whose gap is 0.93 eV with the supercell's settings. These values leave out spin–orbit coupling, which widens the ground state's gap by 0.04 eV. Unless it is said below, a deep level stays put while those edges move, so its depth changes by that edge's shift.", "With r²SCAN, VASP also relaxed the states that are stable or nearly so in a larger supercell, of 128 atoms whose images lie 13.9 Å apart, and corrected them likewise. That changed their energies by −0.01 eV at 0. The results include those changes, while the structures and any other state's energy are the first cell's. Counting from the valence-band top, the first cell alone gave no level in the gap.", "The defect is neutral at every Fermi level, with no level in the gap.", "At a charge of 0, it has 2 O at 1.99 Å, where Hg had 2 O at 1.98 Å.", "By these energies the crystal can't form from O₂ at 1000 K and 1 bar (−1.10 eV for O), so the growth that needs the least of that gas is taken, whether or not it is the best.", "With the Fermi level at the valence-band top, the formation energy is 2.40 eV at a charge of +2. By these runs that charge is never stable, and in a larger cell the defect may not keep it."]}, "run_times": {"this_property": ["Our DFT code, r²SCAN single point (4 atoms, 147 k-points): 7 s on 4 vCPUs (AMD EPYC).", "Our DFT code, HSE06 single point (4 atoms, 256 k-points): 23 s on 16 vCPUs (AMD EPYC).", "Our DFT code, r²SCAN single point with band energies (4 atoms, 288 k-points, bands at 4 k-points): 6 s on 4 vCPUs (AMD EPYC).", "Our DFT code, r²SCAN DFPT Γ-point phonons, permittivity and Born charges with their ground state (4 atoms, 324 k-points, further k-points of its own for the field's response): 33 s on 16 vCPUs (Intel Xeon).", "pydefect, finite-size charge corrections, 16 runs: 2 to 4 s each on 4 vCPUs (AMD EPYC), summing to 46 s.", "Its runs, timed or not, include those on the perfect crystal, and any on an element, but not those behind its hull of competing phases."]}}